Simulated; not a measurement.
{"formula": "InVO4", "space_group": "Cmcm", "property": "the elastic constants, and the bulk, shear and Young's moduli", "method": {"name": "small strains, starting from the crystal as relaxed in MS2", "program": "VASP 6.6.1", "run_in": "MS2", "as_run": ["VASP strained the relaxed crystal, in MS2."], "by_quantity": ["bulk modulus: MS2, Hill's mean"], "in_general": "The cell is strained slightly along each independent direction, its atoms are relaxed, and the elastic constants are read from the stresses, in the ground state's own method and magnetic order. The moduli are Hill's means for a dense polycrystal at 0 K. They say how a perfect crystal gives at first, and nothing of when it yields or breaks. Our DFT code, VASP or ABINIT gives the forces and stresses, and our own scripts fit the constants to them. Outside our DFT code they also relax the atoms, and they correct VASP's stress for its cutoff."}, "notes": ["VASP strained the relaxed crystal, in MS2."], "structure": {"cell": {"a": 5.741, "b": 8.545, "c": 6.641}, "sites": [["In", "4a", 0, 0, 0], ["V", "4c", 0, 0.359, 0.25], ["O", "8f", 0, 0.2475, 0.0451], ["O", "8g", 0.2435, 0.975, 0.25]], "relaxed_in": "MS2", "starting_structure": "a measured one from the Crystallography Open Database"}, "values": {"bulk_modulus_in_GPa": 83, "shear_modulus_in_GPa": 43, "Young's_modulus_in_GPa": 110}, "notes_on_the_results": {"notes": ["Elastic constants in GPa (atoms relaxed under strains of about 1%, x along a and y in the plane of a and b): C₁₁ = 208, C₁₂ = 65.7, C₁₃ = 75.2, C₂₂ = 98.9, C₂₃ = 39.2, C₃₃ = 144, C₄₄ = 45.8, C₅₅ = 49.2, C₆₆ = 35.2.", "A polycrystal, by Hill's mean: bulk modulus 83.5 GPa, shear modulus 43.0 GPa, Young's modulus 110 GPa, Poisson's ratio 0.28."]}, "run_times": {"this_calculation": ["The learned potential PET-OMat, finite-difference Hessian to precondition DFT's relaxation, 7 runs (12 atoms): 8 to 10 s each on 4 vCPUs (AMD EPYC), summing to 65 s.", "VASP, MS2 relaxation in a fixed cell for the elastic constants, 7 runs (12 atoms, 128 k-points): from 7.5 min (3 steps) to 19 min (6 steps) on 16 vCPUs, summing to 85 min.", "Together these used 23 vCPU-hours."]}}